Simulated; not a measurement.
{"material": "amorphous SiO₂/largely crystalline HfO₂ with an oxide layer of 50% Lu and 50% Sc", "family": "dipole layers between amorphous silica and largely crystalline hafnia", "design": {"dopant": "Sc", "codopant": "Lu", "share": 50}, "added_cations_1e14_per_cm2": {"Lu": 3.63, "Sc": 3.63}, "method": "Learned potentials made this structure. NEP89 quenched the two films, and PET-MAD relaxed them, and then, with every mass set to 25 u, melted the middle of the stack at 5000 K, held it at 3200 K for 4.5 ps, cooled it to 1400 K in 9 ps and then to 100 K, and relaxed it. r²SCAN at 500 eV (PAW, Γ point, dipole correction) then relaxed it for up to 12 steps, towards 0.12 eV/Å. Atoms tagged 0 stayed where the potentials put them, and those tagged 2 moved as one body. The undoped stacks' and crystalline oxides' values were calculated beforehand in the DFT code, with the same PAW files. A threshold shift is the vacuum step of a blank, which is the same stack with a layer of HfO₂, less this stack's.", "check_against_measurements": "This method missed its check: for six elements, differences between mean shifts were 0.32 V off, where 0.25 was allowed and predicting no change gives 0.44. That supports a large change's direction, and not its size. The other quantities are unchecked. No measured shift was compared for Lu. Measured with Sc alone, in other stacks: −0.05 V for a whole film of its oxide, with fixed charge taken out (Adachi et al., ECS Transactions 11(4), 157, 2007).", "limits": "There is no silicon channel, gate metal or fixed charge, and the layer was put at the interface by hand. The potentials have no explicit long-range electrostatics. PET-MAD's energies favour large dipoles more than r²SCAN's do, so it probably exaggerates differences between layers. The slab's free faces can set its gap. The melt's height is fixed by an assumed volume for each oxide, which the added thickness mostly repeats.", "note": "This is one small glass. Its step scatters from glass to glass by 0.6 to 1.2 V, depending on the layer, so only the mean of many is a prediction. A state's shares are as the DFT code divides it among the atoms, and another division would give other shares.", "zero_of_the_shifts": "The blank only adds HfO₂ to HfO₂, which should shift nothing, yet its vacuum step lies 0.26 ± 0.05 V from that of the stack with no layer, for an unknown cause. So the zero of these shifts is unsure by about that much, and those from the blank were mostly more negative than the measured ones. This layer's mean shift is negative from the blank and positive from the stack with no layer, so the calculation doesn't show which way it moves a threshold.", "threshold_shift_of_all_cells_V": {"mean": -0.151, "standard_error": 0.079, "cells": 128, "mean_from_the_stack_with_no_layer": 0.113}, "r2SCAN": {"vacuum_step_hafnia_less_silica_eV": -1.093, "slab_gap_eV": 3.905, "highest_filled_state_shares": {"O": 0.94, "Si": 0.0, "Hf": 0.05, "Lu": 0.0, "Sc": 0.0}, "lowest_empty_state_shares": {"O": 0.34, "Si": 0.01, "Hf": 0.2, "Lu": 0.08, "Sc": 0.37}, "threshold_shift_V": -0.4, "largest_force_left_eV_per_angstrom": 0.097, "dopants": {"Lu": {"effective_coordination_number": 5.12, "oxygen_bond_angstrom": 2.201, "share_of_its_oxygens_on_Si": 0.32, "share_of_its_oxygens_on_Hf": 0.68}, "Sc": {"effective_coordination_number": 4.25, "oxygen_bond_angstrom": 2.029, "share_of_its_oxygens_on_Si": 0.46, "share_of_its_oxygens_on_Hf": 0.46}}, "Si_O_Si_bridges": 42, "oxygens_on_one_Si": 12, "O_O_bonds": 0}, "HSE06_on_that_structure": {"vacuum_step_hafnia_less_silica_eV": -1.147, "slab_gap_eV": 4.978}, "structure_from_the_learned_potentials": {"cell_angstrom": [10.5, 10.5, 29.0], "elements": "O Si Si O O Si Si O O Si O O Si O O O O O Si O O O O O O O O O Si O O Si O O O Si Si O O O Si O O O Si O O Si O O Si Si Si O Si O O O O Si O O Si Si Si O Si Si O O O O Hf Hf O Hf Hf O O O Hf Hf O O O O O O O O O O Hf O O O Hf Hf Hf O O O O O O Hf O Hf O O O O O O O O O Hf Hf Hf O O O Hf O O O Hf O O Hf Hf Hf O O Hf O O Hf O O Hf O Hf O O Lu O Sc O O O O O Sc Sc Lu O O Sc O O Lu Lu", "tags": "10001011111010010011000010101010111011110000100001011100011010100010011012111211221212221212222112122111222112121122222121111112121121222211112211111111111111111111", "positions_angstrom": [[9.976, 0.068, 9.984], [2.773, 7.508, 6.122], [5.548, 6.995, 6.926], [3.584, 1.217, 7.868], [2.293, 2.563, 9.732], [3.217, 6.475, 8.633], [10.346, 5.245, 10.67], [2.933, 3.027, 12.255], [2.777, 0.118, 10.307], [2.493, 0.22, 15.167], [8.384, 2.547, 9.072], [2.497, 7.604, 7.722], [2.399, 2.806, 13.766], [8.548, 8.969, 5.964], [0.393, 4.509, 6.701], [0.838, 9.589, 12.293], [6.854, 7.806, 7.438], [10.115, 5.268, 9.064], [3.35, 1.356, 9.455], [5.363, 7.334, 11.971], [9.142, 8.653, 8.535], [6.147, 5.694, 6.165], [2.276, 0.732, 5.735], [8.913, 0.657, 7.502], [1.348, 4.664, 10.927], [10.33, 0.14, 5.357], [8.45, 9.57, 12.04], [8.212, 4.478, 7.408], [8.625, 0.175, 10.945], [4.796, 1.503, 5.585], [9.186, 4.158, 11.169], [2.027, 4.667, 6.655], [3.198, 6.743, 10.214], [1.038, 7.064, 17.786], [4.846, 1.939, 9.874], [0.05, 9.358, 8.955], [5.326, 3.482, 9.624], [6.583, 1.47, 16.714], [7.627, 7.205, 13.69], [3.145, 8.647, 11.849], [6.69, 4.342, 6.866], [7.545, 0.778, 5.241], [4.416, 7.71, 5.97], [2.776, 3.269, 6.245], [6.09, 6.88, 13.359], [5.593, 3.934, 8.008], [2.401, 5.958, 5.687], [9.656, 5.201, 7.517], [9.346, 6.672, 6.906], [8.407, 1.749, 11.585], [8.824, 0.057, 5.97], [2.635, 3.72, 10.808], [1.92, 9.44, 11.127], [1.127, 8.622, 9.911], [1.202, 10.078, 6.062], [2.55, 5.073, 8.143], [4.798, 6.534, 8.287], [10.102, 6.588, 11.454], [4.115, 4.33, 10.324], [6.364, 1.635, 5.998], [6.665, 3.628, 10.669], [6.475, 1.238, 7.58], [8.232, 3.027, 10.58], [3.366, 1.736, 6.352], [7.773, 1.135, 8.564], [0.888, 9.844, 7.653], [3.732, 7.166, 11.69], [8.456, 7.984, 7.23], [6.737, 3.186, 5.753], [3.163, 6.137, 12.817], [7.423, 0.193, 9.807], [1.851, 8.677, 5.469], [4.594, 3.238, 19.634], [4.535, 2.201, 23.333], [2.912, 2.129, 19.915], [6.026, 5.743, 18.337], [0.97, 8.393, 19.649], [2.784, 1.052, 23.757], [8.263, 4.367, 14.289], [10.012, 4.533, 20.019], [2.782, 10.118, 22.23], [6.288, 10.117, 22.228], [2.792, 4.678, 20.037], [4.535, 3.454, 21.751], [1.284, 3.89, 14.129], [6.287, 8.744, 23.698], [9.785, 8.743, 23.709], [8.046, 8.706, 21.746], [5.125, 7.254, 14.672], [2.783, 6.305, 23.758], [2.345, 1.094, 16.502], [4.535, 0.729, 21.942], [9.782, 4.863, 22.234], [8.034, 5.982, 21.938], [6.286, 1.052, 23.756], [4.478, 7.132, 17.838], [8.1, 8.654, 19.691], [4.534, 7.451, 23.33], [0.168, 8.431, 16.35], [1.027, 8.705, 21.746], [8.037, 3.456, 21.749], [9.668, 7.372, 19.644], [4.45, 9.744, 17.988], [6.042, 4.768, 20.02], [1.034, 0.733, 21.941], [2.782, 4.865, 22.236], [4.534, 5.979, 21.943], [4.831, 1.829, 15.818], [9.112, 2.271, 17.54], [6.286, 3.493, 23.704], [2.812, 9.814, 20.061], [8.037, 0.732, 21.938], [9.84, 9.904, 20.034], [6.492, 7.424, 19.35], [1.034, 3.454, 21.754], [2.781, 8.745, 23.698], [6.285, 6.304, 23.757], [8.037, 2.199, 23.332], [6.285, 4.866, 22.233], [2.758, 5.825, 18.231], [4.536, 8.704, 21.746], [7.367, 5.098, 17.044], [1.286, 4.465, 17.915], [6.12, 0.626, 18.492], [0.797, 1.576, 18.854], [8.973, 7.45, 16.929], [6.166, 2.046, 19.752], [8.036, 7.451, 23.329], [2.758, 7.306, 19.703], [9.78, 3.491, 23.708], [9.752, 0.533, 17.99], [2.626, 0.703, 18.516], [1.031, 7.452, 23.331], [4.424, 4.539, 17.953], [9.782, 6.3, 23.758], [9.785, 10.113, 22.232], [9.785, 1.048, 23.759], [1.032, 5.98, 21.942], [4.507, 8.465, 19.605], [2.035, 9.162, 15.352], [4.177, 0.022, 15.121], [1.128, 3.386, 19.665], [2.785, 3.494, 23.709], [1.034, 2.198, 23.336], [2.067, 1.215, 13.955], [2.824, 6.144, 15.94], [7.969, 3.189, 16.121], [6.244, 2.636, 14.593], [6.954, 3.675, 13.137], [10.411, 7.13, 14.708], [1.08, 9.608, 18.03], [7.92, 10.107, 18.292], [9.798, 4.886, 16.217], [4.371, 1.83, 17.873], [0.944, 5.342, 15.353], [3.949, 5.37, 14.385], [9.796, 5.674, 18.231], [9.848, 10.171, 16.183], [6.153, 9.778, 20.12], [8.502, 6.212, 15.338], [5.782, 5.24, 13.404], [3.664, 3.245, 14.77], [3.972, 8.304, 16.061], [9.827, 8.172, 12.711]]}, "structure_after_r2SCAN": {"cell_angstrom": [10.5, 10.5, 29.0], "elements": "O Si Si O O Si Si O O Si O O Si O O O O O Si O O O O O O O O O Si O O Si O O O Si Si O O O Si O O O Si O O Si O O Si Si Si O Si O O O O Si O O Si Si Si O Si Si O O O O Hf Hf O Hf Hf O O O Hf Hf O O O O O O O O O O Hf O O O Hf Hf Hf O O O O O O Hf O Hf O O O O O O O O O Hf Hf Hf O O O Hf O O O Hf O O Hf Hf Hf O O Hf O O Hf O O Hf O Hf O O Lu O Sc O O O O O Sc Sc Lu O O Sc O O Lu Lu", "tags": "10001011111010010011000010101010111011110000100001011100011010100010011012111211221212221212222112122111222112121122222121111112121121222211112211111111111111111111", "positions_angstrom": [[9.977, 0.079, 9.966], [2.773, 7.508, 6.122], [5.548, 6.995, 6.926], [3.584, 1.217, 7.868], [2.295, 2.621, 9.696], [3.217, 6.475, 8.633], [10.346, 5.265, 10.661], [2.962, 3.128, 12.207], [2.742, 0.171, 10.295], [2.58, 0.263, 14.982], [8.408, 2.546, 9.041], [2.497, 7.604, 7.722], [2.404, 2.877, 13.699], [8.548, 8.969, 5.964], [0.393, 4.509, 6.701], [0.852, 9.631, 12.284], [6.854, 7.806, 7.438], [10.115, 5.268, 9.064], [3.339, 1.397, 9.449], [5.414, 7.448, 11.872], [9.142, 8.653, 8.535], [6.147, 5.694, 6.165], [2.276, 0.732, 5.735], [8.913, 0.657, 7.502], [1.356, 4.725, 10.91], [10.33, 0.14, 5.357], [8.456, 9.625, 12.05], [8.212, 4.478, 7.408], [8.638, 0.202, 10.935], [4.796, 1.503, 5.585], [9.185, 4.175, 11.158], [2.027, 4.667, 6.655], [3.198, 6.778, 10.204], [1.119, 7.14, 17.641], [4.833, 1.969, 9.882], [0.05, 9.358, 8.955], [5.325, 3.501, 9.612], [6.67, 1.508, 16.48], [7.724, 7.299, 13.56], [3.172, 8.709, 11.822], [6.69, 4.342, 6.866], [7.545, 0.778, 5.241], [4.416, 7.71, 5.97], [2.776, 3.269, 6.245], [6.181, 6.993, 13.239], [5.593, 3.934, 8.008], [2.401, 5.958, 5.687], [9.656, 5.201, 7.517], [9.346, 6.672, 6.906], [8.434, 1.778, 11.551], [8.824, 0.057, 5.97], [2.646, 3.788, 10.762], [1.925, 9.478, 11.115], [1.132, 8.636, 9.914], [1.202, 10.078, 6.062], [2.55, 5.073, 8.143], [4.798, 6.534, 8.287], [10.069, 6.62, 11.406], [4.129, 4.383, 10.281], [6.364, 1.635, 5.998], [6.686, 3.643, 10.621], [6.475, 1.238, 7.58], [8.252, 3.042, 10.537], [3.366, 1.736, 6.352], [7.773, 1.135, 8.564], [0.888, 9.844, 7.653], [3.778, 7.239, 11.65], [8.456, 7.984, 7.23], [6.737, 3.186, 5.753], [3.254, 6.204, 12.788], [7.421, 0.209, 9.813], [1.851, 8.677, 5.469], [4.713, 3.331, 19.441], [4.65, 2.304, 23.139], [3.019, 2.235, 19.725], [6.114, 5.856, 18.166], [1.081, 8.492, 19.482], [2.899, 1.155, 23.563], [8.347, 4.487, 14.168], [10.137, 4.624, 19.848], [2.897, 10.221, 22.036], [6.403, 10.22, 22.034], [2.891, 4.782, 19.842], [4.65, 3.557, 21.557], [1.24, 3.891, 14.097], [6.402, 8.847, 23.504], [9.9, 8.846, 23.515], [8.161, 8.809, 21.552], [5.256, 7.348, 14.575], [2.898, 6.408, 23.564], [2.474, 1.153, 16.315], [4.65, 0.832, 21.748], [9.898, 4.966, 22.04], [8.15, 6.084, 21.744], [6.401, 1.155, 23.562], [4.583, 7.238, 17.693], [8.21, 8.75, 19.5], [4.65, 7.554, 23.136], [0.266, 8.516, 16.218], [1.142, 8.808, 21.552], [8.152, 3.559, 21.555], [9.784, 7.479, 19.522], [4.564, 9.841, 17.795], [6.147, 4.871, 19.834], [1.149, 0.835, 21.747], [2.896, 4.968, 22.042], [4.648, 6.082, 21.749], [4.894, 1.884, 15.644], [9.144, 2.364, 17.435], [6.401, 3.596, 23.51], [2.93, 9.924, 19.875], [8.152, 0.835, 21.744], [9.946, 10.019, 19.834], [6.602, 7.527, 19.186], [1.149, 3.557, 21.56], [2.896, 8.847, 23.504], [6.4, 6.406, 23.563], [8.152, 2.302, 23.138], [6.4, 4.968, 22.039], [2.871, 5.933, 18.066], [4.651, 8.807, 21.552], [7.404, 5.218, 16.841], [1.402, 4.56, 17.685], [6.233, 0.719, 18.29], [0.912, 1.688, 18.635], [9.049, 7.571, 16.836], [6.282, 2.15, 19.544], [8.151, 7.554, 23.135], [2.866, 7.416, 19.53], [9.896, 3.594, 23.514], [9.844, 0.637, 17.813], [2.729, 0.801, 18.336], [1.146, 7.555, 23.136], [4.532, 4.641, 17.766], [9.897, 6.403, 23.564], [9.9, 10.216, 22.038], [9.9, 1.151, 23.565], [1.147, 6.083, 21.748], [4.622, 8.574, 19.428], [2.114, 9.215, 15.2], [4.262, 0.07, 14.916], [1.248, 3.485, 19.468], [2.9, 3.597, 23.515], [1.149, 2.301, 23.142], [2.116, 1.269, 13.801], [2.938, 6.238, 15.818], [8.037, 3.285, 15.976], [6.254, 2.818, 14.46], [7.05, 3.792, 13.012], [10.498, 7.156, 14.639], [1.196, 9.696, 17.858], [8.021, 10.2, 18.102], [9.824, 4.946, 16.138], [4.479, 1.934, 17.688], [1.039, 5.335, 15.372], [4.094, 5.422, 14.315], [9.878, 5.785, 18.114], [9.963, 10.262, 16.015], [6.26, 9.89, 19.926], [8.584, 6.296, 15.233], [5.883, 5.362, 13.259], [3.67, 3.329, 14.694], [4.061, 8.404, 15.914], [9.835, 8.197, 12.684]]}, "run_times": ["melt and quench of 2 cells with the learned potential PET-MAD, 64 runs (164 atoms): 2,068 to 5,318 s each on 4 vCPUs (AMD EPYC, Intel Xeon).", "r²SCAN relaxation, 128 runs (164 atoms): 130 to 958 s each on 16 vCPUs (AMD EPYC, Intel Xeon).", "HSE06 single point, 4 runs (164 atoms): 495 to 709 s each on 16 vCPUs (AMD EPYC)."]}